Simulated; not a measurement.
{"formula": "ZrInAl2", "space_group": "P4/mmm", "property": "orbital make-up of the electronic states", "method": {"name": "r²SCAN, with Löwdin's projections of the states", "program": "our DFT code", "known_error": "In our tests on 61 crystals, our DFT code and VASP agreed within 0.05 eV on a centre and 1 point on a share nine times in ten, but another choice of orbitals often changes a share by 10 to 60% of itself, and typically moves a centre by 0.1 eV, or by 0.3 for an early metal's d and 0.7 for a metal's p."}, "notes": ["Our DFT code projects the states on free atoms' orbitals, made orthogonal by Löwdin's method, and our own script averages over energy, so counts and shares are approximate.", "A shell's centre is the mean energy of the middle 80% of its filled states, over all its element's atoms, and its marks are the means around their 10% and 90% points. Its count includes its share of the bonds, so a formally empty shell has one too.", "Energies are from the Fermi level, and states are counted down to −17 eV. A shell may have gaps between its marks, so its centre is a mean and needn't be a level. Weight in a distant band can pull a mark far out, and the centre too.", "Densities of states are of both spins, and are converged to about 5%, except beside narrow peaks and in dips. Those at the Fermi level are averaged over about 0.1 eV, so beside a steep edge they take in its tail.", "The rest of the states lies in shells that aren't named, such as most elements' outer s, or in no orbital, as between the atoms. Most metals' empty p shells aren't projected on, so their neighbours' counts and shares take in part of that weight.", "These states are calculated without spin–orbit coupling, which would split In 5p."], "values": {"filled_shells": {"Zr 4d": {"electrons_per_atom": 3.5, "centre_eV": -2.66, "lower_mark_eV": -5.8, "upper_mark_eV": -0.6}, "In 5s": {"electrons_per_atom": 1.0, "centre_eV": -6.9, "lower_mark_eV": -9.8, "upper_mark_eV": -3.1}, "In 5p": {"electrons_per_atom": 2.1, "centre_eV": -4.21, "lower_mark_eV": -8.1, "upper_mark_eV": -1.3}, "Al 3p": {"electrons_per_atom": 2.0, "centre_eV": -4.05, "lower_mark_eV": -8.4, "upper_mark_eV": -1.4}}, "states_at_the_fermi_level_per_eV_per_atom": 0.51, "mean_states_per_eV_per_atom_in_ranges_from_the_fermi_level": {"−1.5 to 0 eV": 0.29, "−0.3 to 0 eV": 0.4, "0 to 0.3 eV": 0.58, "0 to 1.5 eV": 0.62}, "shares_at_the_fermi_level_percent": {"Zr 4d": 47, "Al 3p": 20, "In 5p": 13, "In 5s": 3, "the rest": 17}, "states_at_the_fermi_level_per_eV_per_atom_of_its_element": {"Zr 4d": 0.97, "In 5s": 0.056, "In 5p": 0.27, "Al 3p": 0.2}}, "structure": {"cell": {"a": 4.265, "c": 4.122}, "sites": [["Zr", "1a", 0, 0, 0], ["In", "1c", 0.5, 0.5, 0], ["Al", "2e", 0, 0.5, 0.5]], "relaxed_in": "r²SCAN", "starting_structure": "a calculated one from the Alexandria database"}, "ground_state": {"method": "r²SCAN", "program": "our DFT code", "energy_above_hull_meV_per_atom": 103, "magnetic_order": "none"}, "notes_on_the_results": {"notes": ["Within 1.5 eV of the Fermi level the density of states, per eV and atom and averaged over about 0.1 eV, is highest (0.96) at the upper end of that range. Within 1.5 eV of the Fermi level it is lowest (0.22) at −0.50 eV."]}, "run_times": {"this_property": ["Our DFT code, r²SCAN single point with density of states (4 atoms, 576 k-points, 16×16×16 k-mesh for the density of states): 33 s on 4 vCPUs (Intel Xeon)."]}}